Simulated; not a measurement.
{"material": "amorphous Ti₅₉Hf₄₁ oxide", "family": "amorphous high-κ oxides", "design": {"base": "Hf", "second": "Ti", "second_percent": 59, "third": null, "third_percent": 0, "fourth": null, "fourth_percent": 0, "nitrogen": 0}, "nominal_atomic_percent": {"Hf": 13.67, "O": 66.67, "Ti": 19.67}, "method": "One cell of this glass, which learned potentials quenched from the melt and DFT then relaxed. One cell's values scatter about the glass's. Springs kept the hot anions from pairing. So fast a quench leaves more disorder than a real glass has, and the composition may really crystallise or unmix. VASP then calculated the cells in r²SCAN+rVV10 at one k-point, without spin. A cell counts as relaxed if no force is over 0.15 eV/Å. A learned potential proposes how the ions follow a strain or a field, and directions in which it slides are pinned. That can leave one cell's modulus a fifth too high. The moduli are Voigt's averages, an upper bound. Neighbours are counted within 1.32 times the cation's usual distance to its three nearest anions, and their means are over the cations. The mean bond length averages each kind of bond's median. The formation energy is from the elements' crystals and molecules, whose runs had their own cutoff and k-meshes, with no correction. The electrons' responses are plain r²SCAN's. The spectrum is of independent electrons on a finer mesh, with the empty bands raised by HSE06's shift. Tauc's line is fitted where α is 30,000 to 200,000 per cm, and no gap is given where it ends well below the cells' lowest transitions. The index is at 633 nm, from ε∞ in a finite field, with that spectrum's dispersion.", "check_against_measurements": {"summary": "Against measurements on dense films and bulk glasses of oxides and oxynitrides, this method's mean error, and its root-mean-square error in a change, were: density 1% low and 5% (45 cases); Young's modulus 18% low and 21% (29 cases); index 1% high and 3% (34 cases); dielectric constant κ 3% low and 37% (76 cases); Tauc gap 13% low and 23% (31 cases, and 1 with no value). Over amorphous materials of all sorts, they were 1% high and 2% for 50 bond lengths, and 1% high and 13% for 53 coordination numbers. No formation energy or thermal conductivity was compared.", "properties": {"density": {"bar": "met", "least_change_taken_as_resolved": "12%"}, "Young's modulus": {"bar": "missed, with an error in a change of 21% (23% among films), against a bar of 11% and 64% for predicting no change", "least_change_taken_as_resolved": "26%"}, "refractive index": {"bar": "missed, with an error in a change of 4.1% among films, against a bar of 3.5% and 19% for predicting no change", "least_change_taken_as_resolved": "7%"}, "dielectric constant κ": {"bar": "missed, with an error in a change of 37% (45% among films), against a bar of 15% and 90% for predicting no change", "least_change_taken_as_resolved": "57%"}, "Tauc gap": {"bar": "missed, with an error in a change of 23%, against a bar of 9% and 39% for predicting no change", "least_change_taken_as_resolved": "26%"}, "mean bond length": {"bar": "missed, with an error in a change of 2.7% among films, against a bar of 2% and 22% for predicting no change", "least_change_taken_as_resolved": "4%"}, "mean coordination number": {"bar": "missed, with an error in a change of 13% (15% among films), against a bar of 10% and 69% for predicting no change", "least_change_taken_as_resolved": "17%"}}}, "atoms_in_the_cell": {"Hf": 14, "O": 68, "Ti": 20}, "density_g_per_cm3": 6.452, "youngs_modulus_gpa": 145.898, "mean_coordination": 6.088, "mean_bond_length_angstrom": 2.026, "formation_energy_ev_per_atom": -3.482, "static_dielectric_constant": 23.599, "refractive_index": 2.294, "tauc_gap_ev": 4.045, "bulk_modulus_gpa": 131.12, "shear_modulus_gpa": 55.494, "electronic_dielectric_constant": 5.009, "hse06_gap_between_levels_at_gamma_ev": 4.193, "failures": [], "structure_from_the_learned_potential": {"cubic_cell_side_angstrom": 10.558, "positions_angstrom": {"Hf": [[7.864, 10.529, 7.508], [1.847, 0.555, 5.229], [0.499, 9.069, 9.564], [9.713, 1.37, 9.652], [5.39, 3.689, 3.986], [7.787, 5.012, 6.558], [4.146, 3.095, 0.511], [1.06, 8.39, 3.52], [8.731, 2.87, 1.869], [9.4, 5.715, 9.344], [4.463, 10.372, 7.253], [1.583, 0.647, 1.553], [4.455, 10.464, 3.213], [7.901, 7.714, 3.625]], "O": [[8.302, 1.858, 8.149], [2.092, 7.376, 9.57], [9.604, 4.167, 5.969], [7.345, 6.583, 10.277], [10.399, 3.831, 2.716], [4.657, 1.874, 6.907], [5.848, 2.07, 0.1], [3.721, 3.675, 5.154], [8.026, 4.403, 8.493], [3.822, 0.106, 5.208], [0.581, 2.095, 5.932], [4.583, 5.693, 4.022], [3.445, 5.707, 6.779], [8.687, 6.048, 2.747], [6.321, 6.794, 2.435], [4.161, 9.776, 9.317], [0.44, 7.295, 1.969], [3.939, 3.547, 2.509], [9.788, 10.395, 8.293], [3.932, 1.022, 1.448], [5.448, 3.905, 8.565], [7.448, 0.962, 5.855], [0.101, 10.005, 2.557], [6.267, 3.94, 5.805], [1.406, 4.419, 4.648], [2.366, 0.489, 7.311], [8.822, 4.752, 0.73], [0.428, 5.409, 0.073], [2.464, 3.339, 7.533], [7.754, 1.082, 2.103], [6.75, 9.888, 0.209], [7.317, 6.713, 5.305], [0.46, 5.318, 8.11], [2.457, 10.07, 3.191], [8.325, 8.447, 1.707], [7.524, 8.699, 8.583], [5.299, 8.716, 3.73], [1.466, 1.852, 3.546], [1.139, 0.627, 9.903], [4.605, 9.292, 1.299], [5.719, 4.732, 0.479], [10.166, 1.503, 1.228], [0.339, 2.717, 8.686], [4.671, 7.089, 9.56], [1.952, 9.321, 0.572], [9.001, 6.662, 7.292], [1.377, 6.801, 5.918], [0.756, 8.356, 7.713], [9.889, 7.615, 4.398], [2.016, 2.675, 1.116], [6.071, 9.294, 6.628], [6.132, 0.71, 8.583], [5.694, 1.544, 3.767], [8.086, 9.819, 3.747], [3.533, 6.971, 1.332], [3.435, 8.518, 7.115], [8.886, 2.285, 3.977], [2.781, 7.325, 3.894], [9.669, 7.639, 9.891], [3.17, 4.647, 10.153], [6.996, 3.921, 2.628], [9.336, 9.98, 0.051], [1.808, 5.229, 2.109], [3.577, 1.826, 9.537], [6.387, 6.278, 7.623], [8.648, 8.963, 6.28], [0.773, 9.495, 5.295], [8.207, 2.505, 10.45]], "Ti": [[2.804, 5.657, 5.061], [3.6, 8.451, 0.045], [7.502, 0.982, 4.121], [5.241, 0.25, 10.492], [8.95, 10.233, 1.921], [7.146, 7.827, 6.911], [2.238, 5.908, 0.332], [2.055, 3.521, 2.727], [10.198, 7.93, 6.258], [0.683, 3.811, 7.253], [4.486, 7.226, 2.985], [6.877, 2.596, 9.104], [5.768, 5.777, 9.372], [2.394, 7.219, 7.512], [7.911, 8.492, 10.382], [2.102, 1.715, 8.615], [10.42, 3.158, 4.624], [10.349, 5.618, 1.873], [4.339, 3.546, 6.936], [7.15, 5.468, 1.49]]}}, "structure_relaxed_by_dft": {"cubic_cell_side_angstrom": 10.536, "positions_angstrom": {"Hf": [[7.849, 10.491, 7.488], [1.839, 0.548, 5.224], [0.498, 9.054, 9.546], [9.698, 1.365, 9.635], [5.38, 3.669, 3.964], [7.776, 4.997, 6.535], [4.142, 3.099, 0.492], [1.055, 8.38, 3.517], [8.706, 2.865, 1.864], [9.381, 5.699, 9.318], [4.453, 10.356, 7.241], [1.588, 0.654, 1.547], [4.444, 10.45, 3.216], [7.875, 7.707, 3.621]], "O": [[8.284, 1.844, 8.133], [2.084, 7.37, 9.552], [9.589, 4.152, 5.962], [7.324, 6.568, 10.256], [10.369, 3.826, 2.719], [4.648, 1.877, 6.9], [5.837, 2.066, 0.104], [3.702, 3.667, 5.128], [7.994, 4.383, 8.481], [3.823, 0.123, 5.203], [0.599, 2.091, 5.922], [4.575, 5.679, 4.008], [3.442, 5.702, 6.762], [8.664, 6.037, 2.741], [6.308, 6.783, 2.436], [4.136, 9.75, 9.297], [0.453, 7.276, 1.96], [3.947, 3.544, 2.488], [9.775, 10.365, 8.277], [3.901, 1.025, 1.45], [5.419, 3.887, 8.561], [7.396, 0.961, 5.851], [0.106, 9.989, 2.556], [6.24, 3.933, 5.796], [1.399, 4.415, 4.636], [2.358, 0.48, 7.297], [8.806, 4.742, 0.731], [0.429, 5.387, 0.07], [2.463, 3.327, 7.504], [7.728, 1.074, 2.091], [6.731, 9.859, 0.205], [7.302, 6.675, 5.295], [0.479, 5.322, 8.088], [2.451, 10.048, 3.201], [8.298, 8.43, 1.709], [7.508, 8.669, 8.565], [5.302, 8.709, 3.728], [1.46, 1.847, 3.533], [1.136, 0.629, 9.887], [4.585, 9.272, 1.311], [5.713, 4.724, 0.471], [10.145, 1.511, 1.228], [0.334, 2.72, 8.662], [4.656, 7.09, 9.536], [1.944, 9.302, 0.585], [8.974, 6.632, 7.294], [1.365, 6.781, 5.898], [0.745, 8.324, 7.698], [9.86, 7.597, 4.38], [2.012, 2.686, 1.102], [6.05, 9.268, 6.616], [6.11, 0.686, 8.563], [5.682, 1.555, 3.755], [8.092, 9.802, 3.752], [3.527, 6.944, 1.331], [3.416, 8.498, 7.084], [8.87, 2.272, 3.969], [2.775, 7.311, 3.887], [9.654, 7.614, 9.876], [3.172, 4.65, 10.108], [6.98, 3.92, 2.624], [9.317, 9.954, 0.054], [1.808, 5.211, 2.106], [3.572, 1.813, 9.51], [6.369, 6.244, 7.606], [8.612, 8.925, 6.258], [0.762, 9.466, 5.293], [8.192, 2.506, 10.43]], "Ti": [[2.809, 5.643, 5.039], [3.588, 8.437, 0.051], [7.488, 0.978, 4.12], [5.235, 0.254, 10.456], [8.938, 10.213, 1.925], [7.106, 7.8, 6.891], [2.228, 5.896, 0.329], [2.068, 3.508, 2.722], [10.177, 7.892, 6.245], [0.686, 3.814, 7.231], [4.476, 7.22, 2.975], [6.878, 2.608, 9.086], [5.741, 5.762, 9.345], [2.386, 7.198, 7.497], [7.905, 8.466, 10.357], [2.097, 1.719, 8.589], [10.412, 3.151, 4.603], [10.324, 5.605, 1.871], [4.348, 3.55, 6.907], [7.141, 5.47, 1.478]]}}, "run_times": ["melt and quench on the learned potential PET-MAD-S 1.6 (with VASP's single points, to correct its pressure), 6 runs (99 to 102 atoms): 6,593 to 8,088 s each on 4 vCPUs (AMD EPYC).", "r²SCAN+rVV10 relaxation in VASP, 6 runs (99 to 102 atoms): 494 to 1,477 s each on 16 vCPUs (AMD EPYC, Intel Xeon).", "r²SCAN response to a field in VASP, 4 runs (102 atoms): 988 to 2,543 s each on 16 vCPUs (AMD EPYC, Intel Xeon).", "r²SCAN+rVV10 force constants in VASP, 4 runs (102 atoms): 805 to 2,601 s each on 16 vCPUs (AMD EPYC, Intel Xeon).", "r²SCAN+rVV10 elastic constants in VASP, 6 runs (99 to 102 atoms): 1,392 to 2,574 s each on 16 vCPUs (AMD EPYC).", "HSE06 levels in VASP, 4 runs (102 atoms): 330 to 488 s each on 16 vCPUs (AMD EPYC).", "r²SCAN optical spectrum in VASP, 4 runs (102 atoms): 665 to 851 s each on 16 vCPUs (AMD EPYC, Intel Xeon)."]}